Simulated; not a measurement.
{"formula": "BaSrSnSe4", "space_group": "Ama2", "property": "lattice thermal conductivity", "of": {"temperature_K": 300}, "method": {"name": "harmonic phonons by finite displacements in r²SCAN+rVV10", "program": "Our DFT code for the forces and phonopy 4.13 for the interpolation, with our own scripts for the force constants and sums", "known_error": "In our tests of r²SCAN, 11 of 136 crystals with a measured structure had an imaginary mode, and in 7 crystals whose lowest mode was at 20i to 73i cm⁻¹, VASP's lay within 9 cm⁻¹ of it."}, "notes": ["Wavevectors q are in the reciprocal axes of the conventional cell. After ≡ comes the shortest equivalent one.", "The values leave out spin–orbit coupling.", "The remaining notes are on the crystal's structure and ground state.", "The gap in r²SCAN+rVV10 is typically 20 to 30% too narrow, by our tests.", "With spin–orbit coupling a gap in r²SCAN+rVV10 is usually too narrow, so it needn't be nearer the real one than the gap without."], "caution": "Some of these results are doubtful; see the notes after them.", "structure": {"cell": {"a": 10.942, "b": 10.936, "c": 7.542}, "sites": [["Ba", "4a", 0, 0, 0], ["Sr", "4b", 0.25, 0.1944, 0.4575], ["Sn", "4b", 0.25, 0.2788, 0.9792], ["Se", "4b", 0.25, 0.0758, 0.8113], ["Se", "4b", 0.25, 0.4396, 0.7395], ["Se", "8c", 0.0605, 0.2785, 0.1739]], "relaxed_in": "r²SCAN+rVV10", "starting_structure": "a calculated one, made by putting other elements into a structure from the Materials Project or the Crystallography Open Database and relaxing it with the learned potential PET-OMat"}, "values": {"conductivity_W_per_m_K": null}, "ground_state": {"method": "r²SCAN+rVV10", "program": "our DFT code", "energy_above_hull_meV_per_atom": 20, "magnetic_order": "none"}, "notes_on_the_results": {"notes": ["No conductivity was calculated, since the Boltzmann equation needs every phonon to be real.", "There are imaginary modes at 3 of the 6 wavevectors that were calculated. The lowest calculated mode is 28i cm⁻¹ at the zone-boundary point q = (0, 0, 1) ≡ (0, 1, 0). It has 55% of its kinetic energy on Sr and 38% on Se. Sr moves furthest. So the crystal would distort at 0 K, unless zero-point motion prevents it. Heat can make such a structure stable, which harmonic phonons can't show."]}, "run_times": {"this_property": ["Our DFT code, r²SCAN+rVV10 single point (14 atoms, 64 k-points): 31 s on 4 vCPUs (AMD EPYC).", "Our DFT code, r²SCAN+rVV10 single point, 107 runs: from 13 s (14 atoms, 64 k-points) to 68 s (28 atoms, 32 k-points) on 16 vCPUs, summing to 53 min.", "Our DFT code, r²SCAN DFPT permittivity and Born charges with their ground state (14 atoms, 32 k-points, further k-points of its own for the field's response): 27 s on 16 vCPUs (AMD EPYC).", "phonopy, phonon spectrum and thermal properties from given force constants (14 atoms): 2 s on 4 vCPUs (AMD EPYC).", "phonopy, phonon density of states from given force constants (14 atoms): 2 s on 4 vCPUs (AMD EPYC).", "Together these used 14 vCPU-hours."]}}